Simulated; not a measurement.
{"conductor": "OsAl (CsCl type)", "space_group": "Pm-3m (221)", "shape": "a free-standing (100) film with both faces ending in Al", "atoms_in_the_bare_cut's_repeat": "Al3Os2", "nominal_thickness_nm_at_r²SCAN's_lattice": 0.75, "series": ["The (100) films of OsAl (CsCl type) with both faces ending in Al", "Conductors' bare films of about 0.7 nm in thickness"], "about": "The ballistic conductance counts the channels that are open along the current, with the atoms at rest. It's the most that this perfect periodic structure could pass, with ideal contacts, and isn't a resistivity: a real line conducts far less once it's longer than a mean free path, and roughness can scatter its surface's states most.", "method": "Plane-wave PAW DFT in VASP, in r²SCAN, PBEsol, RPBE and PBEsol+SOC, at 450 eV, with the datasets Al and Os, about 15 Å of vacuum and no dipole correction. The structure is r²SCAN's, and in PBEsol and RPBE it's scaled evenly to that method's own bulk volume, without being relaxed again. PBEsol+SOC adds spin–orbit coupling to PBEsol's converged potential, without further self-consistency. The self-consistent run, which gives the work function, has a Gaussian smearing of 0.06 eV, and k-points that span 60 Å or more. In its fixed potential we took the bands and their slopes at 261 k-points in r²SCAN, on a mesh that is 2 times as fine near the Fermi level. Our own script then continued each level linearly across its cell of that mesh, found the chemical potential at 300 K, and averaged the number of open channels over the electrons' energies. The bulk's values are calculated likewise, along the same direction. The nominal thickness is that of a layer that holds the conductor's atoms at the bulk's mean volume for an atom. The excess energy is at 0 K, over as much of the bulk crystal as its atoms make, with the rest as Al metal. That is a lower bound, as the conductor may form a richer compound before it can stand beside that element. 1 fΩ m² is 10⁻¹⁵ Ω m², and one quantum is 77.5 µS.", "structure_found_by": "It's a flat cut through the crystal. It keeps r²SCAN's bulk lattice along its plane, in the shortest repeat. PBEsol relaxed all its atoms, both as cut and from a shaken start with no symmetry. The shaken one ended no lower, to within 4 meV, so r²SCAN then relaxed the other. Longer repeats and other packings weren't searched, so it needn't be the lowest form, and a real film might reconstruct or break up. r²SCAN's relaxation has 0.1 eV of smearing, and k-points that span 40 Å or more. With those it also tried a start with parallel moments and one with mixed signs. No moment of 0.1 μB stayed that lowers the cell by 3 meV, so the final runs start with no spin.", "tests": "Our sums gave free electrons' exact conductance within 1% in one, two and three dimensions, but they can miscount at a node or a small gap, usually upwards, unless the mesh there is very fine. Several metals' bulk conductances are within about 1% of those that a second code, our DFT code, gave by another method, and CoSi's and CuAl2's within 3%. A finer mesh moved most tested bulks' by at most about 1%. In seven films, of Cu, Ru, Mo, NiAl, MoP, CoSi and NbAs, a cutoff of 600 eV, 5 Å more vacuum, denser k-points or a finer mesh for the bands moved r²SCAN's conductance by at most 1.1%, its excess energy by 0.4% and its work function by 0.03 eV (0.7%). ", "lab_check": "The conductance hasn't been checked against measurements. The work functions missed our check, on 24 clean faces of ten elements, in films of 1.5 nm or more, against Derry, Kern and Worth's recommended values (as arXiv:1902.07811 quotes them). On average r²SCAN's were 0.28 eV (5.9%) off, PBEsol's 0.20 eV (4.2%) and RPBE's 0.41 eV (8.7%), mostly too low, where our mark was 5%. Their changes between faces were 38 to 43% off, against a mark of 35%, though about 89% had the right sign.", "results": {"r²SCAN": {"ballistic_conductance_along": {"[010]": {"in_quanta_of_2e2_over_h_per_nm_of_width": 5.61, "per_area_of_the_cross_section_per_fOhm_m2": 0.58, "the_bulk's_per_fOhm_m2": 1.26, "over_the_bulk's": 0.461, "quanta_with_the_chemical_potential_shifted_by_eV": {"-0.2": 6.9, "-0.1": 6.08, "+0.1": 5.02, "+0.2": 4.41}, "conductivity_over_the_bulk's_if_all_states_had_one_lifetime": 0.405}, "[011]": {"in_quanta_of_2e2_over_h_per_nm_of_width": 5.37, "per_area_of_the_cross_section_per_fOhm_m2": 0.555, "the_bulk's_per_fOhm_m2": 1.36, "over_the_bulk's": 0.409, "quanta_with_the_chemical_potential_shifted_by_eV": {"-0.2": 6.64, "-0.1": 5.85, "+0.1": 4.78, "+0.2": 4.19}, "conductivity_over_the_bulk's_if_all_states_had_one_lifetime": 0.405}}, "density_of_states_at_the_chemical_potential_per_eV_and_atom_of_the_conductor": 0.247, "the_bulk's_density_of_states": 0.623, "work_function_eV": 3.05, "excess_energy_eV_per_atom": 0.197, "excess_energy_per_nominal_surface_J_m2": 0.88}, "PBEsol": {"lengths_scaled_by": 0.9991, "ballistic_conductance_along": {"[010]": {"in_quanta_of_2e2_over_h_per_nm_of_width": 5.77, "per_area_of_the_cross_section_per_fOhm_m2": 0.597, "the_bulk's_per_fOhm_m2": 1.27, "over_the_bulk's": 0.472, "quanta_with_the_chemical_potential_shifted_by_eV": {"-0.2": 7.55, "-0.1": 6.28, "+0.1": 5.16, "+0.2": 4.57}, "conductivity_over_the_bulk's_if_all_states_had_one_lifetime": 0.416}, "[011]": {"in_quanta_of_2e2_over_h_per_nm_of_width": 5.52, "per_area_of_the_cross_section_per_fOhm_m2": 0.572, "the_bulk's_per_fOhm_m2": 1.37, "over_the_bulk's": 0.417, "quanta_with_the_chemical_potential_shifted_by_eV": {"-0.2": 7.32, "-0.1": 6.04, "+0.1": 4.95, "+0.2": 4.33}, "conductivity_over_the_bulk's_if_all_states_had_one_lifetime": 0.416}}, "density_of_states_at_the_chemical_potential_per_eV_and_atom_of_the_conductor": 0.255, "the_bulk's_density_of_states": 0.643, "work_function_eV": 3.1, "excess_energy_eV_per_atom": 0.237, "excess_energy_per_nominal_surface_J_m2": 1.06}, "RPBE": {"lengths_scaled_by": 1.0117, "ballistic_conductance_along": {"[010]": {"in_quanta_of_2e2_over_h_per_nm_of_width": 5.64, "per_area_of_the_cross_section_per_fOhm_m2": 0.576, "the_bulk's_per_fOhm_m2": 1.23, "over_the_bulk's": 0.467, "quanta_with_the_chemical_potential_shifted_by_eV": {"-0.2": 7.42, "-0.1": 6.16, "+0.1": 4.98, "+0.2": 4.37}, "conductivity_over_the_bulk's_if_all_states_had_one_lifetime": 0.412}, "[011]": {"in_quanta_of_2e2_over_h_per_nm_of_width": 5.4, "per_area_of_the_cross_section_per_fOhm_m2": 0.552, "the_bulk's_per_fOhm_m2": 1.33, "over_the_bulk's": 0.414, "quanta_with_the_chemical_potential_shifted_by_eV": {"-0.2": 7.17, "-0.1": 5.94, "+0.1": 4.76, "+0.2": 4.14}, "conductivity_over_the_bulk's_if_all_states_had_one_lifetime": 0.412}}, "density_of_states_at_the_chemical_potential_per_eV_and_atom_of_the_conductor": 0.27, "the_bulk's_density_of_states": 0.683, "work_function_eV": 2.99, "excess_energy_eV_per_atom": 0.185, "excess_energy_per_nominal_surface_J_m2": 0.81}, "PBEsol+SOC": {"lengths_scaled_by": 0.9991, "ballistic_conductance_along": {"[010]": {"in_quanta_of_2e2_over_h_per_nm_of_width": 5.74, "per_area_of_the_cross_section_per_fOhm_m2": 0.594, "the_bulk's_per_fOhm_m2": 1.21, "over_the_bulk's": 0.49, "quanta_with_the_chemical_potential_shifted_by_eV": {"-0.2": 7.51, "-0.1": 6.28, "+0.1": 5.22, "+0.2": 4.62}, "conductivity_over_the_bulk's_if_all_states_had_one_lifetime": 0.443}, "[011]": {"in_quanta_of_2e2_over_h_per_nm_of_width": 5.24, "per_area_of_the_cross_section_per_fOhm_m2": 0.542, "the_bulk's_per_fOhm_m2": 1.25, "over_the_bulk's": 0.434, "quanta_with_the_chemical_potential_shifted_by_eV": {"-0.2": 6.9, "-0.1": 5.75, "+0.1": 4.74, "+0.2": 4.13}, "conductivity_over_the_bulk's_if_all_states_had_one_lifetime": 0.443}}, "density_of_states_at_the_chemical_potential_per_eV_and_atom_of_the_conductor": 0.257, "the_bulk's_density_of_states": 0.63}}, "agreement_on_the_conductance_per_area": {"[010]": {"range_across_methods_as_percent_of_their_mean": 4, "it_is": "below the bulk's in every method"}, "[011]": {"range_across_methods_as_percent_of_their_mean": 5, "it_is": "below the bulk's in every method"}}, "inside_the_film": {"about": "In r²SCAN. The shares of the conductance along [010] weigh each state by its projections on the atoms' spheres, which favour d orbitals.", "layers": 5, "spacings_of_the_top_layers_in_the_bulk_and_here_A": [[1.499, 1.254], [1.499, 1.555], [1.499, 1.555]], "percent_of_the_conductance_by_layer_from_the_top": [["Al", 3.4], ["Os", 46.0], ["Al", 1.1], ["Os", 46.0], ["Al", 3.4]]}, "structure_in_r²SCAN": {"repeat_A": [[2.9976, 0.0, 0.0], [0.0, 2.9976, 0.0]], "currents'_directions": {"[010]": [1.0, 0.0, 0.0], "[011]": [0.707, 0.707, 0.0]}, "atoms_A": [["Al", 0.0, 0.0, 7.691], ["Os", 1.499, 1.499, 8.945], ["Al", 0.0, 0.0, 10.5], ["Os", 1.499, 1.499, 12.055], ["Al", 0.0, 0.0, 13.309]]}, "run_times": ["r²SCAN relaxation of a bulk crystal, in VASP, 3 runs (1 to 2 atoms): 12 to 28 s each on 16 vCPUs (AMD EPYC).", "r²SCAN bands of a bulk crystal, in VASP (2 atoms): 427 s on 16 vCPUs (AMD EPYC).", "PBEsol relaxation of a bulk crystal, in VASP, 4 runs (1 to 2 atoms): 6 to 10 s each on 16 vCPUs (AMD EPYC, Intel Xeon).", "PBEsol bands of a bulk crystal, in VASP (2 atoms): 176 s on 16 vCPUs (AMD EPYC).", "RPBE relaxation of a bulk crystal, in VASP, 4 runs (1 to 2 atoms): 6 to 12 s each on 16 vCPUs (AMD EPYC).", "RPBE bands of a bulk crystal, in VASP (2 atoms): 134 s on 16 vCPUs (Intel Xeon).", "PBEsol bands with spin–orbit coupling of a bulk crystal, in VASP (2 atoms): 697 s on 16 vCPUs (AMD EPYC).", "PBEsol relaxation of a film, in VASP, 2 runs (5 atoms): 42 to 161 s each on 16 vCPUs (AMD EPYC, Intel Xeon).", "r²SCAN relaxation of a film, in VASP (5 atoms): 96 s on 16 vCPUs (Intel Xeon).", "r²SCAN single point of a film, in VASP, 2 runs (5 atoms): 150 to 249 s each on 16 vCPUs (AMD EPYC, Intel Xeon).", "r²SCAN bands of a film, in VASP (5 atoms): 574 s on 16 vCPUs (AMD EPYC).", "r²SCAN single point of a bulk crystal, in VASP, 2 runs (1 to 2 atoms): 20 to 60 s each on 16 vCPUs (AMD EPYC).", "PBEsol bands of a film, in VASP (5 atoms): 207 s on 16 vCPUs (AMD EPYC).", "PBEsol single point of a bulk crystal, in VASP, 2 runs (1 to 2 atoms): 5 to 34 s each on 16 vCPUs (AMD EPYC, Intel Xeon).", "RPBE bands of a film, in VASP (5 atoms): 200 s on 16 vCPUs (AMD EPYC).", "RPBE single point of a bulk crystal, in VASP, 2 runs (1 to 2 atoms): 24 to 37 s each on 16 vCPUs (AMD EPYC).", "PBEsol bands with spin–orbit coupling of a film, in VASP (5 atoms): 526 s on 16 vCPUs (AMD EPYC)."]}